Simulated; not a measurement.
{"material": "amorphous SiO₂/largely crystalline HfO₂ with an oxide layer of 75% Ti and 25% V", "family": "dipole layers between amorphous silica and largely crystalline hafnia", "design": {"dopant": "V", "codopant": "Ti", "share": 75}, "added_cations_1e14_per_cm2": {"Ti": 5.44, "V": 1.81}, "method": "Learned potentials made this structure. NEP89 quenched the two films, and PET-MAD relaxed them, and then, with every mass set to 25 u, melted the middle of the stack at 5000 K, held it at 3200 K for 4.5 ps, cooled it to 1400 K in 9 ps and then to 100 K, and relaxed it. r²SCAN at 500 eV (PAW, Γ point, dipole correction) then relaxed it for up to 12 steps, towards 0.12 eV/Å. Atoms tagged 0 stayed where the potentials put them, and those tagged 2 moved as one body. The undoped stacks' and crystalline oxides' values were calculated beforehand in the DFT code, with the same PAW files. A threshold shift is the vacuum step of a blank, which is the same stack with a layer of HfO₂, less this stack's.", "check_against_measurements": "This method missed its check: for six elements, differences between mean shifts were 0.32 V off, where 0.25 was allowed and predicting no change gives 0.44. That supports a large change's direction, and not its size. The other quantities are unchecked. Measured with Ti alone, in other stacks: about +0.25 V for 1 nm of its oxide (Maeng et al., Applied Physics Letters 96, 082905, 2010). No measured shift was compared for V.", "limits": "There is no silicon channel, gate metal or fixed charge, and the layer was put at the interface by hand. The potentials have no explicit long-range electrostatics. PET-MAD's energies favour large dipoles more than r²SCAN's do, so it probably exaggerates differences between layers. The slab's free faces can set its gap. The melt's height is fixed by an assumed volume for each oxide, which the added thickness mostly repeats.", "note": "This is one small glass. Its step scatters from glass to glass by 0.6 to 1.2 V, depending on the layer, so only the mean of many is a prediction. A state's shares are as the DFT code divides it among the atoms, and another division would give other shares.", "zero_of_the_shifts": "The blank only adds HfO₂ to HfO₂, which should shift nothing, yet its vacuum step lies 0.26 ± 0.05 V from that of the stack with no layer, for an unknown cause. So the zero of these shifts is unsure by about that much, and those from the blank were mostly more negative than the measured ones. This layer's mean shift is negative from the blank and positive from the stack with no layer, so the calculation doesn't show which way it moves a threshold.", "threshold_shift_of_all_cells_V": {"mean": -0.18, "standard_error": 0.066, "cells": 126, "mean_from_the_stack_with_no_layer": 0.095}, "r2SCAN": {"vacuum_step_hafnia_less_silica_eV": -0.762, "slab_gap_eV": 2.463, "highest_filled_state_shares": {"O": 0.95, "Si": 0.0, "Hf": 0.04, "Ti": 0.0, "V": 0.0}, "lowest_empty_state_shares": {"O": 0.26, "Si": 0.01, "Hf": 0.0, "Ti": 0.12, "V": 0.61}, "threshold_shift_V": -0.826, "largest_force_left_eV_per_angstrom": 0.106, "dopants": {"Ti": {"effective_coordination_number": 4.31, "oxygen_bond_angstrom": 1.872, "share_of_its_oxygens_on_Si": 0.28, "share_of_its_oxygens_on_Hf": 0.52}, "V": {"effective_coordination_number": 3.93, "oxygen_bond_angstrom": 1.7, "share_of_its_oxygens_on_Si": 0.25, "share_of_its_oxygens_on_Hf": 0.38}}, "Si_O_Si_bridges": 42, "oxygens_on_one_Si": 12, "O_O_bonds": 0}, "structure_from_the_learned_potentials": {"cell_angstrom": [10.5, 10.5, 29.0], "elements": "O Si O O Si O O O O O O O Si Si O O Si Si O O Si O O O O O O Si Si O Si Si O Si Si Si O Si O O O Si Si O O O O O Si Si O O Si Si O O O O O O Si O O O O Si O O O O Si O O O O Hf O O Hf O O O O O O O Hf O O O O O O Hf O O O O Hf O O O Hf Hf O O Hf Hf O O O O O O O O Hf O Hf O Hf Hf O Hf O Hf O Hf O Hf Hf O Hf O O Hf O Hf Hf O O Hf O Hf O O O O O O O O O Ti O Ti O O O O V O Ti V O O Ti Ti Ti", "tags": "1110101000100111000001001001111110110001010111110001001000010100101100101222221122111122212121221122121111222111111212221222212121112121222112111111111111111111111111111", "positions_angstrom": [[3.442, 2.792, 10.405], [2.206, 8.688, 12.094], [8.016, 1.33, 9.618], [10.174, 3.996, 5.154], [5.316, 5.386, 11.801], [6.128, 1.006, 5.632], [4.32, 0.723, 12.091], [4.032, 7.667, 8.255], [0.287, 7.834, 7.47], [8.171, 8.088, 7.819], [0.709, 2.377, 14.944], [9.475, 1.37, 5.545], [5.433, 10.312, 6.526], [3.567, 4.227, 9.609], [9.72, 8.647, 9.789], [9.629, 0.496, 11.584], [9.619, 8.668, 8.219], [2.504, 10.096, 6.788], [2.319, 4.42, 5.532], [2.261, 8.677, 5.985], [0.765, 8.012, 5.925], [6.996, 7.098, 9.873], [1.303, 0.606, 6.415], [10.314, 9.224, 5.314], [8.345, 8.025, 11.9], [5.412, 8.695, 6.208], [7.575, 3.194, 5.456], [3.204, 2.034, 11.859], [5.716, 0.384, 11.341], [5.796, 6.929, 12.041], [6.824, 7.898, 11.261], [8.383, 1.424, 11.233], [0.006, 4.585, 9.666], [4.936, 7.294, 6.951], [6.108, 9.422, 15.757], [1.006, 5.846, 10.06], [6.409, 2.52, 7.758], [6.594, 1.3, 8.819], [6.242, 6.45, 7.398], [2.37, 5.055, 10.338], [8.523, 5.543, 8.378], [9.827, 7.986, 11.237], [10.264, 0.127, 6.199], [5.51, 1.261, 10.001], [1.669, 7.173, 9.31], [2.297, 7.196, 12.683], [5.922, 0.204, 16.834], [7.024, 1.004, 12.089], [9.132, 2.937, 5.862], [0.816, 5.0, 5.786], [6.099, 10.469, 8.009], [3.046, 8.769, 10.698], [6.217, 2.586, 6.133], [9.75, 4.507, 8.251], [1.387, 4.743, 13.655], [9.269, 3.171, 7.466], [0.504, 5.069, 7.384], [4.152, 6.164, 6.074], [0.719, 6.55, 5.222], [6.084, 9.325, 11.075], [3.755, 4.588, 6.305], [4.904, 4.968, 10.254], [2.544, 9.824, 8.38], [3.454, 4.271, 7.869], [0.536, 8.89, 11.894], [7.463, 6.754, 8.391], [9.252, 5.04, 13.409], [8.712, 2.917, 11.747], [3.888, 0.28, 6.385], [4.923, 3.544, 5.806], [2.808, 8.34, 9.126], [9.679, 10.195, 7.662], [6.612, 0.638, 19.58], [2.719, 2.433, 21.826], [10.494, 2.424, 22.021], [4.124, 7.674, 22.316], [2.752, 0.676, 23.777], [8.003, 0.676, 23.778], [4.587, 1.362, 14.474], [4.501, 9.566, 18.609], [10.487, 5.921, 22.025], [7.997, 4.175, 23.792], [6.07, 2.413, 15.158], [6.616, 4.131, 20.02], [3.982, 2.355, 18.325], [3.762, 5.713, 18.096], [9.37, 4.171, 22.317], [2.747, 4.173, 23.787], [0.313, 0.67, 23.836], [6.642, 7.904, 19.437], [2.711, 5.919, 21.829], [8.885, 2.939, 17.862], [7.961, 5.919, 21.831], [7.621, 5.982, 19.69], [7.97, 2.435, 21.831], [10.494, 9.419, 22.017], [3.904, 0.749, 20.245], [1.157, 6.022, 18.104], [1.461, 2.424, 23.409], [8.0, 7.672, 23.782], [9.115, 5.971, 18.345], [5.559, 7.679, 23.846], [10.371, 4.228, 18.327], [9.462, 9.665, 15.982], [9.093, 9.222, 18.102], [9.177, 4.113, 20.137], [4.123, 4.175, 22.316], [6.712, 2.427, 23.413], [5.24, 9.424, 22.024], [5.375, 10.021, 14.432], [2.774, 8.161, 17.689], [0.732, 0.231, 16.65], [9.034, 7.706, 20.241], [3.886, 4.248, 20.212], [9.038, 0.754, 20.198], [0.309, 7.672, 23.841], [4.98, 7.5, 18.217], [5.563, 0.675, 23.839], [9.375, 7.67, 22.313], [5.556, 4.175, 23.845], [7.922, 9.556, 19.739], [4.129, 0.677, 22.312], [2.748, 7.672, 23.784], [6.707, 5.924, 23.416], [5.244, 2.428, 22.023], [7.894, 2.47, 19.626], [5.237, 5.927, 22.03], [2.733, 9.417, 19.692], [2.718, 9.422, 21.828], [2.511, 5.891, 19.736], [10.255, 7.627, 18.604], [10.195, 10.268, 14.214], [1.46, 9.42, 23.408], [2.309, 9.87, 13.138], [7.97, 9.422, 21.829], [2.43, 2.238, 19.652], [0.306, 4.171, 23.843], [9.38, 0.671, 22.311], [6.71, 9.424, 23.411], [1.55, 0.47, 19.405], [6.254, 5.792, 18.162], [1.456, 5.919, 23.413], [3.894, 7.507, 20.15], [5.138, 4.129, 18.631], [1.365, 4.103, 19.777], [0.309, 7.95, 16.518], [8.481, 0.869, 16.29], [5.398, 8.125, 16.409], [10.466, 4.767, 16.247], [4.042, 5.23, 12.809], [3.126, 1.33, 15.834], [0.021, 6.53, 11.172], [6.44, 4.434, 12.418], [5.155, 0.779, 18.451], [2.87, 6.356, 15.229], [1.902, 7.034, 16.698], [1.305, 7.828, 19.87], [8.535, 3.195, 14.861], [6.441, 2.597, 17.953], [1.318, 2.695, 17.708], [2.653, 5.802, 13.634], [7.661, 9.01, 15.5], [7.551, 2.304, 16.33], [1.482, 1.652, 16.295], [1.661, 1.59, 11.972], [3.685, 2.702, 13.247], [10.307, 4.057, 14.707], [8.005, 3.852, 13.135], [0.563, 0.251, 12.754]]}, "structure_after_r2SCAN": {"cell_angstrom": [10.5, 10.5, 29.0], "elements": "O Si O O Si O O O O O O O Si Si O O Si Si O O Si O O O O O O Si Si O Si Si O Si Si Si O Si O O O Si Si O O O O O Si Si O O Si Si O O O O O O Si O O O O Si O O O O Si O O O O Hf O O Hf O O O O O O O Hf O O O O O O Hf O O O O Hf O O O Hf Hf O O Hf Hf O O O O O O O O Hf O Hf O Hf Hf O Hf O Hf O Hf O Hf Hf O Hf O O Hf O Hf Hf O O Hf O Hf O O O O O O O O O Ti O Ti O O O O V O Ti V O O Ti Ti Ti", "tags": "1110101000100111000001001001111110110001010111110001001000010100101100101222221122111122212121221122121111222111111212221222212121112121222112111111111111111111111111111", "positions_angstrom": [[3.625, 2.844, 10.363], [2.253, 8.764, 12.072], [8.028, 1.424, 9.582], [10.174, 3.996, 5.154], [5.432, 5.327, 11.7], [6.128, 1.006, 5.632], [4.434, 0.837, 12.128], [4.032, 7.667, 8.255], [0.287, 7.834, 7.47], [8.171, 8.088, 7.819], [1.111, 2.746, 14.818], [9.475, 1.37, 5.545], [5.433, 10.312, 6.526], [3.62, 4.276, 9.572], [9.78, 8.593, 9.78], [9.756, 0.457, 11.308], [9.619, 8.668, 8.219], [2.504, 10.096, 6.788], [2.319, 4.42, 5.532], [2.261, 8.677, 5.985], [0.765, 8.012, 5.925], [7.024, 7.115, 9.874], [1.303, 0.606, 6.415], [10.314, 9.224, 5.314], [8.41, 8.039, 11.9], [5.412, 8.695, 6.208], [7.575, 3.194, 5.456], [3.326, 2.128, 11.817], [5.79, 0.328, 11.375], [5.97, 6.817, 12.094], [6.89, 7.863, 11.293], [8.476, 1.402, 11.177], [0.003, 4.594, 9.667], [4.936, 7.294, 6.951], [6.42, 9.797, 15.484], [1.033, 5.828, 10.071], [6.409, 2.52, 7.758], [6.594, 1.3, 8.819], [6.242, 6.45, 7.398], [2.388, 5.017, 10.329], [8.523, 5.543, 8.378], [9.891, 7.976, 11.247], [10.264, 0.127, 6.199], [5.549, 1.172, 10.02], [1.693, 7.156, 9.312], [2.519, 7.332, 12.722], [6.171, 0.746, 16.378], [7.157, 0.902, 12.034], [9.132, 2.937, 5.862], [0.816, 5.0, 5.786], [6.099, 10.469, 8.009], [3.058, 8.82, 10.663], [6.217, 2.586, 6.133], [9.75, 4.507, 8.251], [1.382, 4.951, 13.37], [9.269, 3.171, 7.466], [0.504, 5.069, 7.384], [4.152, 6.164, 6.074], [0.719, 6.55, 5.222], [6.062, 9.247, 11.151], [3.755, 4.588, 6.305], [4.943, 5.089, 10.138], [2.544, 9.824, 8.38], [3.454, 4.271, 7.869], [0.576, 8.881, 11.937], [7.463, 6.754, 8.391], [9.01, 5.044, 13.426], [8.824, 2.813, 11.887], [3.888, 0.28, 6.385], [4.923, 3.544, 5.806], [2.809, 8.341, 9.116], [9.679, 10.195, 7.662], [6.857, 0.993, 19.234], [2.957, 2.836, 21.596], [10.732, 2.828, 21.791], [4.362, 8.077, 22.087], [2.99, 1.079, 23.548], [8.241, 1.079, 23.548], [4.904, 1.608, 14.327], [4.72, 10.01, 18.272], [10.725, 6.324, 21.796], [8.235, 4.578, 23.562], [6.533, 2.755, 14.6], [6.851, 4.507, 19.793], [4.213, 2.776, 18.128], [4.032, 6.102, 17.901], [9.608, 4.574, 22.087], [2.985, 4.576, 23.557], [0.551, 1.073, 23.606], [6.886, 8.322, 19.231], [2.949, 6.322, 21.599], [9.082, 3.31, 17.681], [8.199, 6.322, 21.601], [7.882, 6.363, 19.473], [8.208, 2.838, 21.601], [10.732, 9.822, 21.788], [4.18, 1.146, 19.995], [1.41, 6.379, 17.851], [1.699, 2.827, 23.179], [8.238, 8.075, 23.552], [9.361, 6.334, 18.121], [5.797, 8.082, 23.616], [10.589, 4.58, 18.085], [9.773, 10.02, 15.837], [9.378, 9.529, 17.902], [9.405, 4.506, 19.913], [4.361, 4.578, 22.086], [6.95, 2.83, 23.184], [5.478, 9.827, 21.795], [5.611, 10.237, 14.148], [3.073, 8.482, 17.389], [1.049, 0.554, 16.439], [9.293, 8.077, 20.013], [4.122, 4.646, 19.99], [9.257, 1.151, 19.968], [0.547, 8.076, 23.611], [5.243, 7.896, 18.009], [5.801, 1.078, 23.609], [9.613, 8.073, 22.084], [5.794, 4.578, 23.615], [8.188, 9.932, 19.508], [4.367, 1.08, 22.083], [2.986, 8.075, 23.554], [6.945, 6.327, 23.187], [5.482, 2.831, 21.794], [8.124, 2.847, 19.416], [5.475, 6.33, 21.8], [2.987, 9.828, 19.458], [2.956, 9.826, 21.598], [2.757, 6.283, 19.507], [10.516, 7.961, 18.379], [10.295, 10.818, 14.058], [1.698, 9.823, 23.179], [2.344, 10.003, 13.045], [8.208, 9.826, 21.599], [2.659, 2.658, 19.452], [0.544, 4.574, 23.613], [9.618, 1.074, 22.081], [6.948, 9.827, 23.181], [1.793, 0.879, 19.239], [6.514, 6.201, 17.965], [1.694, 6.322, 23.183], [4.148, 7.944, 19.909], [5.384, 4.544, 18.416], [1.596, 4.519, 19.557], [0.563, 8.291, 16.265], [8.759, 1.081, 16.531], [5.769, 8.539, 16.24], [10.59, 5.073, 16.022], [4.125, 5.216, 12.678], [3.501, 1.636, 15.76], [0.093, 6.521, 11.214], [6.488, 4.234, 12.159], [5.357, 1.212, 18.183], [3.032, 6.287, 15.139], [2.153, 7.353, 16.444], [1.582, 8.223, 19.608], [8.938, 3.083, 14.848], [6.628, 2.985, 17.679], [1.569, 3.046, 17.532], [2.771, 5.832, 13.515], [7.975, 9.447, 15.222], [7.769, 2.431, 16.199], [1.827, 1.988, 16.131], [1.768, 1.73, 11.835], [3.756, 2.826, 13.207], [10.378, 4.268, 14.526], [7.903, 3.664, 13.229], [0.658, 0.406, 12.544]]}, "run_times": ["melt and quench of 2 cells with the learned potential PET-MAD, 64 runs (169 atoms): 1,965 to 6,290 s each on 4 vCPUs (AMD EPYC, Intel Xeon).", "r²SCAN relaxation, 128 runs (169 atoms): 113 to 1,026 s each on 16 vCPUs (AMD EPYC, Intel Xeon).", "HSE06 single point, 4 runs (169 atoms): 698 to 1,092 s each on 16 vCPUs (AMD EPYC, Intel Xeon)."]}